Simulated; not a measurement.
{"step": "Ta((CH3)3CN)(N(CH3)2)3* → Ta((CH3)3CN)(N(CH3)2)2* + N(CH3)2*", "face": "TaSi₂(10-12)", "about": "Part of a network of reactions for the thermal atomic layer deposition of TaSi2 on itself. The slab was cut from the crystal at rev-vdW-DF2's lattice (a = 4.800, c = 6.586 Å), and is 7.6 Å thick, with its lowest 52% of atoms held and Si outermost. In rev-vdW-DF2 it had the lowest surface energy of 24 endings of 6 low-index faces that aren't polar, each in its smallest cell, at chemical potentials midway between those of the film's equilibria with its two neighbouring solids. In rev-vdW-DF2's tests of this slab with Cl, CO and an adatom, a finer k-mesh than the energies' moved an energy of adsorption by up to 0.009 eV (0.6%), a wider cell (where the site was the same) by 0.01 eV (0.7%), and more held layers by 0.06 eV (3.8%), where the percentages are of those energies' mean size.", "method": "Plane-wave PAW DFT in our DFT code. rev-vdW-DF2 made the structures and vibrations, from starts that learned potentials proposed, and r²SCAN+rVV10, optB88-vdW and RPBE are single points on those structures. optB88-vdW is close kin to rev-vdW-DF2, so their agreement shows little, and RPBE has no dispersion, so it binds large fragments too weakly. A star marks what is adsorbed. Each fragment is alone in its cell on a clean face, where a film that grows is crowded and rough. Energies are electronic, with no zero-point energy unless they say so. The slab is Ta36Si80, with its lowest 60 atoms held, in a cell of 2.04 nm² by 25 Å, with a dipole correction. Its k-mesh is 2×2 shifted for structures and 2×2 shifted for energies, which are extrapolated from a Gaussian smearing of 0.2 eV. Each energy had a search for lower electronic states. rev-vdW-DF2's also tested for a magnet, and the other methods have spin only where it found one. Wavenumbers are with the slab held still, so by the reduced mass the stretch of a bond to one of its atoms is too low, by up to about half where that atom is much the lighter. Reactants and products are each at their lowest found, and apart, from runs that aren't among those timed here. For a metal complex that any cycle doses, a whole silane, H2, O2, O3 and N2O, that is only among the forms in which it lands from the gas. Free molecules and solids were relaxed in rev-vdW-DF2 too, in cells and meshes of their own, and each method has one cutoff for them and the slab. Atoms count as bonded within 1.22 times the sum of their covalent radii plus 0.1 Å, and hollows of different stacking aren't told apart.", "search": "The learned potential PET-MAD began 18 scans and 40 guesses with the bonds half made, and refined the lowest, which it also tried at 24 other places. Another learned potential climbed from 32 copies of the lowest tops. DFT tried 3 of the lowest paths, and a lower one may exist. Moves between sites and conformers are taken to be faster than the step. One calculator jumped between all these structures, which is the likely cause of any warning on its trajectory's energy.", "known_errors": ["Against 15 barriers of small molecules on Ru, Rh, Ir and NiAl, derived from measurements (three are those of functionals that match molecular beams, one of them RPBE), the mean absolute error was 0.41 eV (46% of the mean size) in rev-vdW-DF2, 0.50 (55%) in r²SCAN+rVV10, 0.35 (39%) in optB88-vdW and 0.16 (18%) in RPBE. On average rev-vdW-DF2 put the 7 from the gas 0.56 eV (77%) too low, the 5 splittings on the surface 0.29 eV (31%) too low and the 3 recombinations 0.28 eV (22%) too high. In rev-vdW-DF2, 29 differences between them of over 0.2 eV (0.87 on average) were 58% off, and 86% had the right sign. So rev-vdW-DF2 missed our pass mark (0.2 eV and 25%, with differences under 50% off and 85% right in sign). RPBE met it. Trends between faces are barely tested. No measured case had a halogen, a precursor or a large ligand, or was on Mo or a silicide.", "In all 26 whole reactions that were checked against tabulated enthalpies (of metal halides, carbonyls and RuO₄), all four methods put the way from the gaseous precursor to the film too far uphill, by a mean 1.6 to 1.9 eV a molecule (47% to 57% of the mean size). Their spread doesn't show this error, and how it's shared among the steps is unknown.", "A random 162 steps were searched again on PET-MAD alone, about three times as hard and from another seed. In rev-vdW-DF2 its top was over 0.1 eV lower (about 14% of a typical barrier) in 24, and that much higher in 11. Only 10 of the lower ones were converged saddles that lead to the products, and those were at most 0.5 eV lower.", "As a test of the program alone, VASP made r²SCAN+rVV10 single points on the same structures for 1099 steps of smaller fragments without spin. Its barriers differed from our DFT code's by a mean 0.004 eV (0.6% of their mean size), and by at most 0.03."], "outcome": "The top is a saddle that was converged on DFT's forces, with a negative curvature along its mode. DFT relaxations from its two sides gave the structures before and after it. Those could stop at 0.05 eV/Å, so either may be a shelf and no true minimum.", "top_above_the_reactants_eV": {"rev-vdW-DF2": 0.53, "r²SCAN+rVV10": 0.56, "optB88-vdW": 0.57, "RPBE": 0.73, "range": "0.20 eV, 33% of their mean size (0.04 eV without RPBE)"}, "top_above_the_free_molecule_eV": {"rev-vdW-DF2": -1.76, "r²SCAN+rVV10": -2.02, "optB88-vdW": -1.83, "RPBE": 0.92, "range": "2.94 eV, 180% of their mean size (0.26 eV without RPBE)", "signs": "differ, but only by RPBE's"}, "reaction_energy_eV": {"rev-vdW-DF2": -1.61, "r²SCAN+rVV10": -1.75, "optB88-vdW": -1.4, "RPBE": -1.04, "range": "0.71 eV, 49% of their mean size (0.35 eV without RPBE)", "signs": "agree"}, "rates": {"about": "By transition-state theory, at kT/h over the highest in free energy of the top and the two sides, with no tunnelling, diffusion or count of equivalent paths. Where two fragments meet, a constant is per site, and is to be multiplied by both coverages. The adsorbate's atoms vibrate harmonically on a rigid slab, with imaginary modes and those under 50 cm⁻¹ raised to that, which understates the entropy of what is loosely bound.", "°C": [200, 300, 400], "forward": {"rev-vdW-DF2_zero_point_change_to_the_top_eV": -0.02, "rev-vdW-DF2_prefactor_over_the_top_at_300_°C_per_s": "4.6e+12", "log10_rate_constant_per_s": {"rev-vdW-DF2": [7.2, 8.2, 8.9], "r²SCAN+rVV10": [6.9, 7.9, 8.6], "optB88-vdW": [6.8, 7.8, 8.6], "RPBE": [5.1, 6.5, 7.4], "range": [2.1, 1.7, 1.5], "range_without_RPBE": [0.4, 0.4, 0.3]}}, "backward": {"rev-vdW-DF2_zero_point_change_to_the_top_eV": 0.01, "rev-vdW-DF2_prefactor_over_the_top_at_300_°C_per_s": "2.4e+13", "log10_rate_constant_per_s": {"rev-vdW-DF2": [-9.7, -5.6, -2.8], "r²SCAN+rVV10": [-11.4, -7.0, -4.0], "optB88-vdW": [-7.8, -4.1, -1.5], "RPBE": [-5.6, -2.3, 0.1], "range": [5.8, 4.7, 4.1], "range_without_RPBE": [3.6, 2.9, 2.5]}}, "from_the_gas": {"about": "Of an ideal gas that is trapped at every collision, and then either leaves or takes this step, on 15 sites a nm².", "collisions_per_site_and_s_at_10_Pa": [4100.0, 3700.0, 3500.0], "log10_chance_per_collision": {"rev-vdW-DF2": [0.0, 0.0, 0.0], "r²SCAN+rVV10": [0.0, 0.0, 0.0], "optB88-vdW": [0.0, 0.0, 0.0], "RPBE": [-20.5, -18.5, -17.1], "range": [20.5, 18.5, 17.1], "range_without_RPBE": [0.0, 0.0, 0.0]}}}, "in_rev-vdW-DF2": {"apart": {"Ta((CH3)3CN)(N(CH3)2)3*": "Ta to 2 Si and 1 Ta; N to 1 Si (×2)", "Ta((CH3)3CN)(N(CH3)2)2*": "Ta to 5 Si and 2 Ta; N to 1 Si and 1 Ta; N to 1 Si", "N(CH3)2*": "N to 1 Si and 1 Ta"}, "along_the_path": {"before": {"eV_against_the_top_on_the_structures_mesh": -0.41, "parting_Ta1–N20_Å": 2.3, "bonded": "Ta to 2 Si and 2 Ta; N to 1 Si (×2)"}, "top": {"eV_against_the_top_on_the_structures_mesh": 0.0, "parting_Ta1–N20_Å": 3.01, "bonded": "Ta to 2 Si and 2 Ta; N to 1 Si (×2)"}, "after": {"eV_against_the_top_on_the_structures_mesh": -0.71, "parting_Ta1–N20_Å": 3.89, "bonded": "Ta to 2 Si and 2 Ta; N to 1 Si and 1 Ta; N to 1 Si"}}, "at_the_top": {"bonds_to_the_slab_Å": {"Ta1–Si(s)": [2.97, 2.98], "Ta1–Ta(s)": [3.08, 3.54], "N20–Si(s)": [1.79], "N29–Si(s)": [1.94]}, "own_bonds_Å": {"C2–C6": 1.54, "C6–C7": 1.54, "C6–C11": 1.54, "Ta1–N15": 1.8, "C6–N15": 1.46, "C16–N20": 1.47, "N20–C21": 1.47, "Ta1–N29": 2.23, "C25–N29": 1.48, "N29–C30": 1.49, "Ta1–N38": 2.0, "C34–N38": 1.46, "N38–C39": 1.46}, "bader_charge_e": -0.62, "bader_charges_e": {"Ta1": 1.95, "C2": 0.03, "C6": 0.39, "C7": 0.03, "C11": 0.01, "N15": -1.14, "C16": 0.32, "N20": -1.42, "C21": 0.32, "C25": 0.29, "N29": -1.34, "C30": 0.29, "C34": 0.31, "N38": -1.11, "C39": 0.34}, "work_function_eV": {"clean": 4.95, "with_it": 3.79}, "d_band_centre_of_the_bonded_atoms_when_clean_eV": 0.62, "largest_move_of_a_slab_atom_Å": 0.15, "wavenumbers_cm-1": "197i 40 46 56 68 68 81 99 104 118 124 146 161 175 180 191 216 224 227 233 238 256 263 267 275 283 285 287 291 299 305 318 335 359 364 369 375 444 486 488 502 509 538 550 790 882 893 896 921 928 942 1000 1005 1010 1021 1036 1059 1070 1072 1094 1109 1112 1115 1121 1128 1132 1180 1191 1195 1196 1225 1229 1332 1337 1367 1375 1380 1387 1401 1403 1407 1409 1411 1416 1418 1421 1425 1427 1430 1432 1436 1440 1443 1443 1449 1451 1452 1457 1465 2875 2881 2903 2908 2913 2916 2916 2927 2933 2941 2954 2961 2969 2978 2983 2996 3000 3004 3008 3009 3011 3022 3025 3030 3038 3042 3063", "structure_Å": "Ta1 0.00 0.00 1.75; C2 1.98 -2.66 4.13; H3 2.10 -3.51 4.82; H4 2.68 -2.80 3.29; H5 2.24 -1.74 4.67; C6 0.53 -2.61 3.61; C7 -0.43 -2.46 4.80; H8 -0.27 -3.29 5.51; H9 -0.26 -1.52 5.34; H10 -1.47 -2.49 4.47; C11 0.23 -3.95 2.91; H12 0.90 -4.12 2.06; H13 0.36 -4.78 3.63; H14 -0.81 -3.99 2.55; N15 0.36 -1.47 2.71; C16 3.71 -0.25 2.42; H17 4.78 0.04 2.46; H18 3.64 -1.24 1.94; H19 3.33 -0.33 3.45; N20 2.92 0.74 1.68; C21 3.00 2.05 2.31; H22 2.61 1.99 3.34; H23 4.04 2.41 2.36; H24 2.41 2.79 1.75; C25 -2.89 -1.31 2.29; H26 -3.95 -1.35 2.00; H27 -2.40 -2.25 1.98; H28 -2.82 -1.21 3.38; N29 -2.23 -0.15 1.65; C30 -2.91 1.07 2.17; H31 -2.55 1.96 1.65; H32 -2.72 1.16 3.25; H33 -3.99 0.98 2.00; C34 -0.34 2.84 2.88; H35 0.52 3.51 3.11; H36 -1.18 3.15 3.53; H37 -0.62 3.01 1.83; N38 0.01 1.44 3.13; C39 0.30 1.25 4.55; H40 1.02 2.02 4.90; H41 0.73 0.26 4.73; H42 -0.62 1.37 5.15; Ta(s) 0.14 0.88 -1.20; Ta(s) 1.48 -2.00 -0.77; Si(s) -2.15 -0.17 -0.29; Si(s) 2.40 0.35 0.01"}}, "notes": ["Ta((CH3)3CN)(N(CH3)2)3* is taken as it lands from the gas, with no full bond from its Ta to the slab. A form with one may be much lower, and may be the one in which it lands on another face.", "Whatever has over nine atoms other than H is in a wider cell than the rest. Each energy is taken against its own cell's clean slab.", "In RPBE the reactant lies above the free molecule at this structure, so that method's rates here mean little."], "run_times": ["a search for a fragment's poses with the learned potential PET-MAD (158 atoms): 2,536 s on 16 vCPUs (AMD EPYC).", "a search for a step's saddles with the learned potential PET-MAD (158 atoms): 1,952 s on 16 vCPUs (Intel Xeon).", "rev-vdW-DF2 search for a saddle and its ends in our DFT code, with the learned potential PET-MAD choosing the steps (158 atoms): 1,735 s on 16 vCPUs (AMD EPYC).", "rev-vdW-DF2 relaxation of a slab in our DFT code (116 atoms): 125 s on 16 vCPUs (AMD EPYC).", "rev-vdW-DF2 single point on a slab in our DFT code, with a search for lower electronic states, 3 runs (116 to 158 atoms): 76 to 375 s each on 16 vCPUs (AMD EPYC).", "r²SCAN+rVV10 single point on a slab in our DFT code, with a search for lower electronic states, 2 runs (116 to 158 atoms): 285 to 307 s each on 16 vCPUs (AMD EPYC, Intel Xeon).", "optB88-vdW single point on a slab in our DFT code, with a search for lower electronic states, 2 runs (116 to 158 atoms): 67 to 89 s each on 16 vCPUs (AMD EPYC).", "RPBE single point on a slab in our DFT code, with a search for lower electronic states, 2 runs (116 to 158 atoms): 66 to 71 s each on 16 vCPUs (AMD EPYC).", "searches for saddles and their ends with a learned potential, and not DFT (158 atoms): 20 s on one shared H100.", "rev-vdW-DF2 force constants of an adsorbate by finite differences in our DFT code, 7 runs (158 atoms): 1,227 to 2,963 s each on 16 vCPUs (AMD EPYC, Intel Xeon)."]}